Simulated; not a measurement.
{"formula": "Cs2NaAlH6", "space_group": "Fm-3m", "property": "effective masses", "method": {"name": "r²SCAN without spin–orbit coupling or phonons, as the bare bands' conductivity masses, averaged over each edge's carriers at 300 K", "program": "The DFT code and BoltzTraP2 26.3.1", "known_error": "In our tests against HSE06 with spin–orbit coupling, r²SCAN's mean masses were 8% off for the electrons of 12 semiconductors and 13% off for the holes of nine, which were mostly too light."}, "notes": ["The distance to the next band is the least at one k-point, among the states within 0.1 eV of the edge.", "The remaining notes are on the crystal's structure and ground state.", "The gap in r²SCAN is typically 20 to 30% too narrow, by our tests."], "values": {"electron_mass_mₑ": 0.4, "electron_density_of_states_mass_mₑ": 0.4, "effective_density_of_conduction_states_at_300_K_per_cm3": 6.3e+18, "conduction_bottom_at": "Γ", "distance_to_the_next_conduction_band_eV": 3.45, "hole_mass_mₑ": 1.6, "hole_density_of_states_mass_mₑ": 3.0, "effective_density_of_valence_states_at_300_K_per_cm3": 1.3e+20, "valence_top_at": "X", "distance_to_the_next_valence_band_eV": 0.64}, "structure": {"cell": {"a": 8.592}, "sites": [["Cs", "8c", 0.25, 0.25, 0.25], ["Na", "4a", 0, 0, 0], ["Al", "4b", 0.5, 0.5, 0.5], ["H", "24e", 0.2916, 0, 0]], "relaxed_in": "r²SCAN", "starting_structure": "a calculated one from the Materials Project"}, "ground_state": {"method": "r²SCAN", "program": "dft", "energy_above_hull_meV_per_atom": 10, "magnetic_order": "none"}, "notes_on_the_results": {"notes": ["The remaining notes are on the crystal's structure and ground state.", "The crystal lies 10 meV per atom above another structure of this formula, one built by analogy with a form of Cs₂NaAlF₆, in space group R-3m."]}, "run_times": {"this_property": ["r²SCAN single point with band energies, 4 runs (10 atoms, 4×4×4 k-mesh): from 5 s (bands at 10 k-points) to 13 s (bands at 49 k-points) on 4 vCPUs (Intel Xeon), summing to 33 s.", "r²SCAN single point with band energies, 2 runs (10 atoms, 4×4×4 k-mesh, bands at 320 k-points): 4 to 7 s each on 16 vCPUs.", "BoltzTraP2, band interpolation and Boltzmann transport (10 atoms, 3 bands, 151 irreducible k-points): 8 s on 4 vCPUs (Intel Xeon).", "Together these used 5.7 vCPU-minutes."]}}